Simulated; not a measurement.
{"formula": "Y2CoGe4", "space_group": "Amm2", "property": "optical response and colour of a metal", "method": {"name": "r²SCAN", "program": "dft", "known_error": "In our tests on 21 metals, its reflectance near 633 nm missed the measured one by 4 percentage points in the median, but by 19 to 28 in copper, TiN and AuAl₂, and in an earlier test by 38 in VN."}, "notes": ["The spectrum is that of independent particles, without local fields or spin–orbit coupling. The free electrons' damping isn't calculated, but taken as 0.1 eV. The transitions between bands are smeared by 0.1 eV, and their lifetimes, which would smooth peaks and dips, are left out.", "A reflectance is a flat surface's at normal incidence, and the colour is that of its mirror reflection in daylight. They and ε are means over polarisations. The film is free-standing and has that mean ε, and the sunlight is AM1.5G. The sphere is far smaller than the wavelength, and a value for a range is a mean over photon energy.", "The lowest plasmon is taken as the first energy at which ε₁ rises through zero with an ε₂ under 2, or under 5 if that zero is sharp. The strongest peak of energy loss can lie far higher. Over 8 eV ε₁ often grazes zero, so the plasmon can be many eV wide, and another zero could have counted. Its energy hasn't been tested against measurement.", "The remaining notes are on the crystal's structure and ground state.", "r²SCAN puts the magnetic metals Cr, Fe and Co too low in energy beside many of their compounds, so one that has been made can seem unstable, most of all where that element is among its competing phases."], "structure": {"cell": {"a": 4.054, "b": 4.124, "c": 16.045}, "sites": [["Y", "2a", 0, 0, 0], ["Y", "2b", 0.5, 0, 0.2126], ["Co", "2a", 0, 0, 0.7965], ["Ge", "2a", 0, 0, 0.3637], ["Ge", "2a", 0, 0, 0.6544], ["Ge", "2b", 0.5, 0, 0.5546], ["Ge", "2b", 0.5, 0, 0.8628]], "relaxed_in": "r²SCAN", "starting_structure": "a calculated one, made by putting other elements into a structure from the Materials Project or the Crystallography Open Database and relaxing it with the learned potential PET-OMat"}, "values": {"unscreened_plasma_energy_of_free_electrons_eV": 3.69, "least_unscreened_plasma_energy_over_polarisations_eV": 2.37, "polarisation_of_plasmon_and_onset": "along a", "lowest_plasmon_eV": 16.29, "interband_onset_eV": null, "reflectance_percent": {"450 nm": 49, "550 nm": 48, "633 nm": 48, "650 nm": 47}, "permittivity_at_633_nm": {"ε1": 8.8, "ε2": 19}, "interband_ε2": {"0.5 eV": 32, "0.75 eV": 31, "1 eV": 26, "1.25 eV": 20, "1.5 eV": 14, "2 eV": 19, "3 eV": 18, "5 eV": 11}, "colour_CIELAB": {"L*": 75, "a*": 1, "b*": -1, "C*": 2}, "sunlight_absorbed_by_an_opaque_piece_percent": 49, "daylight_through_a_10_nm_film_percent": 25, "width_of_hyperbolic_range_eV": 0.0, "absorption_of_a_small_sphere_in_water_um2_per_um3": {"400 to 700 nm": 12, "700 to 1350 nm": 6.6}, "mean_interband_ε2_from_800_to_2500_nm": 24}, "ground_state": {"method": "r²SCAN", "program": "dft", "energy_above_hull_meV_per_atom": 12, "magnetic_order": "none"}, "notes_on_the_results": {"notes": ["The free electrons' plasma energy is 3.69 eV (4.5 along a, 3.9 along b and 2.4 along c). The plasmon is given for light polarised along a, where the crystal conducts best. That polarisation's ε₁ first rises through zero at 0.95 eV, but with an ε₂ of 19 that is too damped to count as a plasmon. The lowest zero that is sharp, or has little loss, is the plasmon at 16.29 eV.", "Up to 8 eV, the mean ε₂ of the transitions between bands has a local peak of 19 at 2.8 eV. For light polarised along a, the ε₂ of the transitions between bands is already over 1 at 0.3 eV, the lowest energy that is looked at, so no onset is given. A clear window, in which it stays under 1 just above the plasmon, is looked for only where the plasmon lies under 5 eV.", "At 633 nm, depending on the polarisation, it reflects 45% along a, 46% along b and 51% along c, a contrast of 6 points.", "The absorption of a small sphere of it in water has no strong, clear peak between 0.5 and 5 eV, but rises to 49 μm² per μm³ by 5 eV. The sphere's plasmon needs ε₁ near −3.5 and a small ε₂.", "From 2.88 eV to 4.88 eV, ε₁ is negative for one polarisation and positive for another, and that is the widest of several such stretches. But to count as hyperbolic it has to be larger in size than ε₂ in both, and no such range is 0.05 eV wide. Within that stretch it comes nearest at 3.92 eV, where ε is 0.07 + 15i along a, 1.3 + 13i along b and −1.1 + 9.8i along c."]}, "run_times": {"this_property": ["r²SCAN single point with independent-particle optics (7 atoms, 448 k-points, 224-point k-mesh for the optics, 104 bands, k·p interpolation between the k-points): 82 s on 4 vCPUs (AMD EPYC)."]}}